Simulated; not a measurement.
{"formula": "Li2AgPaSe4", "space_group": "P2/m", "property": "spin–orbit splittings at the band edges", "method": {"name": "r²SCAN with spin–orbit coupling", "program": "dft", "known_error": "In our tests on 11 semiconductors with no atom heavier than tellurium, r²SCAN's split-off energies were typically 5% under the measured ones (in Carrier and Wei, arXiv:cond-mat/0403409), while its gaps are usually too narrow, and its spin splittings have had only one test against measurement (Sakano et al., arXiv:1205.3005)."}, "notes": ["The bands, and so the gap, were made self-consistent with spin–orbit coupling, with no atom moved.", "The crystal has an inversion, which with time reversal keeps every level twofold, so no band's spins are split.", "Coordinates of k are in the reciprocal axes of the conventional cell.", "The remaining notes are on the crystal's structure and ground state.", "Few compounds of Pa have been made, so a missing competing phase is likelier than usual.", "The ground state's two gaps alone don't show whether spin–orbit coupling has inverted the bands.", "r²SCAN puts Cu's and Ag's filled d levels too high, so such a compound's gap is typically 0.6 to 1.1 eV too narrow, and can close.", "With spin–orbit coupling a gap in r²SCAN is usually too narrow, unless the bands are inverted, so it needn't be nearer the real one than the gap without."], "caution": "Some of these results are doubtful; see the notes after them.", "structure": {"cell": {"a": 6.654, "b": 4.139, "c": 6.836, "beta": 107.91}, "sites": [["Li", "1a", 0, 0, 0], ["Li", "1e", 0.5, 0.5, 0], ["Ag", "1f", 0, 0.5, 0.5], ["Pa", "1g", 0.5, 0, 0.5], ["Se", "2m", 0.2586, 0, 0.7534], ["Se", "2n", 0.2606, 0.5, 0.2493]], "relaxed_in": "r²SCAN", "starting_structure": "a calculated one from the Alexandria database"}, "values": {"r²SCAN_gap_without_the_coupling_eV": 0.35, "r²SCAN_gap_with_the_coupling_eV": 0.18, "valence_top_at": "zone-boundary point k = (0.5, 0.5, −0.5)", "conduction_bottom_at": "zone-boundary point k = (0.5, 0.5, −0.5)", "valence_spin_splitting_meV": 0, "valence_spin_splitting_coefficient_α_eV_Å": 0, "conduction_spin_splitting_meV": 0, "conduction_spin_splitting_coefficient_α_eV_Å": 0}, "ground_state": {"method": "r²SCAN", "program": "dft", "energy_above_hull_meV_per_atom": 35, "magnetic_order": "none"}, "notes_on_the_results": {"notes": ["In so narrow a gap the coupling may have inverted the bands, which this calculation doesn't check.", "Without the coupling, the conduction edge at the zone-boundary point k = (0.5, 0.5, −0.5) has three levels within 387 meV. With it, the second pair of levels there lies 495 meV higher than the first, and the third 696 meV higher. The closest fit to one threefold level has a split-off energy of 530 meV. That doesn't count as a value, since they may be unrelated f levels of Pa.", "Without the coupling, the valence edge isn't a threefold level that lies clear of the other bands, so it gets no split-off energy."]}, "run_times": {"this_property": ["r²SCAN+SOC single point with band energies (8 atoms, 80 k-points, with a search for the band edges over many further k-points): 17 s on 16 vCPUs (Intel Xeon)."]}}